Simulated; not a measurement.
{"property": "XPS core-level shifts at a defect", "host": "bulk hexagonal BN", "formula": "BN", "space_group": "P6_3/mmc", "defect": "O on a site of N next to Si on a site of B", "symbol": "O_N–Si_B(-2)", "charge": -2, "series": ["Core-level shifts of Si in bulk hexagonal BN", "Core-level shifts of O in bulk hexagonal BN", "Core-level shifts of the host's atoms around a guest on a site of N next to Si on a site of B in bulk hexagonal BN"], "method": "Every value is calculated by DFT, and not measured, in the plane-wave PAW program VASP 6.6.1. The cell has 168 sites, on the measured lattice (Wyckoff, Crystal Structures, volume 1, 1963), with one mean-value k-point, a cutoff of 410 eV and the PAW files B_GW, N, O and Si_GW. The start is the lowest state of this charge in an earlier search of many sites, shapes and spins, in r²SCAN and HSE06. Its relaxation is in the meta-GGA r²SCAN, as a closed shell. That state's bonds, charges and core levels are used to choose at most three atoms, within 5.5 Å of the defect. On that structure, r²SCAN, the screened hybrid HSE06 and the GGA PBEsol give each one's binding energy as the difference of two total energies (ΔSCF), without and with a whole core hole. Its electron leaves the cell, the valence electrons relax, and the atoms and the other core electrons are held. The hole has no spin, and there is no spin–orbit coupling. Such an energy holds a constant of the PAW file, so only its shift is given, from a reference in the same supercell. Our own code aligns each cell with the perfect one by its far atoms' core levels, and takes out the potential of a charged defect's images, as Kumagai and Oba's point charges (Phys. Rev. B 89, 195205) in the crystal's calculated static permittivity. Bader charges are from critic2, with the smooth valence density summed in the whole density's basins, so they can differ from all-electron ones. The warm-ups start from neutral atoms' density, which in a charged cell draws a harmless warning from VASP's mixer (BRMIX).", "definitions": "A positive shift is to a higher binding energy. It's that between two peaks of one sample, with one Fermi level, in the limit of few defects. A defect that moves the Fermi level also moves all the peaks together, which isn't counted. A charged defect's own potential is counted, with no screening by free carriers or by a nearby defect of the other sign. The initial-state part is from the Kohn–Sham core level in the ground state, and the screening part is the rest, which is negative where the electrons screen the hole better than at the reference. The final state is the one that an SCF with a closed shell reached, and there are no satellites, widths or intensities. Few atoms lie beside a dilute defect, so a shift doesn't show that its peak could be seen. A small v is a vacancy.", "lab_check": "This method missed its lab check, whose mark was a mean miss of 25%. On 36 shifts of a host's atom with one or two known bonds changed, r²SCAN's mean miss was 0.63 eV, or 56% of the measured shifts' mean size (59% in HSE06 and 52% in PBEsol). Of the 34 that were measured at 0.3 eV or more, it gave 33 the right sign and 1 almost no shift, but it gave the smaller shift of Si–H in silicon the wrong sign. All are lines of O, C, Si, Ge or As, so no metal's line was checked, and none was measured at a lone defect in a bulk crystal. They are of the same bond at a surface, at an interface or in a film, where its strain, screening and charge differ. Our shift was too large in 13 of the 14 where our defect was charged (mostly O–H), and too small in 15 of the 22 where it was neutral. On 6 shifts between two forms of a guest, mostly in heavily doped or implanted samples, r²SCAN's mean miss was 2.55 eV (89%), with every sign right. Most of that miss is from two shifts in SiO₂ between forms of opposite charge, which it made about 2.5 times too large.", "known_error": "In our tests in r²SCAN, a cell about twice as large moved 35 shifts at 16 charged defects by a mean 0.02 eV (1.5% of their mean size) and at most 0.08, and 12 shifts at 6 neutral ones by a mean 0.04 eV (6%) and at most 0.15, at a deep defect in silicon. A cutoff of 600 eV with harder PAW files for the light elements moved 20 shifts by a mean 0.01 eV (0.7%). Like atoms' core levels in the perfect cells differ by up to 0.04 eV, and mostly by under 0.01, so a shift of under 0.1 eV means little. Searching 61 defects again, with three times the random moves, found a lower state at 7 of their 183 stable charges (4%).", "notes": ["In our tests on a few gas molecules, the frozen core of this PAW file for Si made Si 2p shifts about 10% larger than all-electron ΔSCF's in PySCF with bonds to F or Cl, and about 20% with bonds to O."], "lines": [{"line": "Si 2p", "atom": "Si1", "which": "the defect's own Si", "neighbours_in_r²SCAN": "2 N at 1.79 to 1.86 Å and 2 B at 2.09 to 2.12 Å", "Bader_charge_in_r²SCAN_e": 1.96, "against": "the line of Si_B(+1) in the same crystal", "shift_eV": {"r²SCAN": -4.59, "HSE06": -4.57, "PBEsol": -4.35}, "agreement_between_methods": "The three methods agree on the sign. They span 0.24 eV, or 5% of their mean size.", "parts_in_r²SCAN_eV": {"initial_state": -4.13, "screening": -0.46}, "alignment_and_images_included_in_r²SCAN_eV": -2.06, "reference_sites_in_r²SCAN": [{"neighbours": "4 N at 1.66 to 1.96 Å", "Bader_charge_e": 3.06}]}, {"line": "O 1s", "atom": "O2", "which": "the defect's own O", "neighbours_in_r²SCAN": "2 B at 1.35 to 1.52 Å", "Bader_charge_in_r²SCAN_e": -1.59, "against": "the line of O_N(+1) in the same crystal", "shift_eV": {"r²SCAN": -7.05, "HSE06": -7.17, "PBEsol": -6.83}, "agreement_between_methods": "The three methods agree on the sign. They span 0.34 eV, or 5% of their mean size.", "parts_in_r²SCAN_eV": {"initial_state": -6.73, "screening": -0.32}, "alignment_and_images_included_in_r²SCAN_eV": -1.95, "reference_sites_in_r²SCAN": [{"neighbours": "3 B at 1.49 Å", "Bader_charge_e": -1.62}]}, {"line": "N 1s", "atom": "N7", "which": "the N whose bonds the defect changes most, or one of several such, which is on or near a site of its own, 1.6 Å from the nearest part of the defect", "neighbours_in_r²SCAN": "2 B at 1.42 to 1.43 Å and 1 Si at 1.79 Å", "Bader_charge_in_r²SCAN_e": -2.24, "against": "the line of N in the perfect crystal", "shift_eV": {"r²SCAN": -2.06, "HSE06": -2.08, "PBEsol": -2.0}, "agreement_between_methods": "The three methods agree on the sign. They span 0.08 eV, or 4% of their mean size.", "parts_in_r²SCAN_eV": {"initial_state": -1.83, "screening": -0.23}, "alignment_and_images_included_in_r²SCAN_eV": -1.24, "reference_sites_in_r²SCAN": [{"neighbours": "3 B at 1.45 Å", "Bader_charge_e": -2.22}]}], "structure_in_r²SCAN": {"shape": "One Si lies between the sites, with 2 N at 1.79 to 1.86 Å and 2 B at 2.09 to 2.12 Å. One O lies between the sites, with 2 B at 1.35 to 1.52 Å. A 3-fold site of B is empty, 1.12 Å from the Si and 2.35 Å from the O. A 3-fold site of N is empty, 1.16 Å from the Si and 1.56 Å from the O. The two empty sites are 1.45 Å apart. Those two atoms are 2.64 Å apart.", "largest_force_eV_per_Å": 0.03, "triplet_above_the_closed_shell_at_this_structure_and_k_point_eV": 2.43, "nearest_and_most_shifted_atoms": {"columns": "atom, x, y and z (Å from the defect's middle), Bader charge (e), and initial-state shift (eV; B 1s, N 1s, O 1s and Si 2p) from its own site in the perfect crystal, or for one of the defect's own atoms from its reference", "rows": ["Si1 -0.141 0.343 1.017 +1.96 -4.13", "O2 0.553 -0.650 -1.334 -1.59 -6.73", "N3 -1.782 -0.277 0.412 -2.21 -1.73", "B4 0.611 -1.751 -0.558 +2.27 -0.88", "B5 0.422 -0.299 -2.809 +2.29 -1.39", "B6 1.814 0.577 0.308 +1.04 -1.78", "N7 -0.530 2.042 0.627 -2.24 -1.83", "B8 0.291 -0.147 3.031 +1.58 -2.38", "B9 -3.018 0.481 0.357 +2.20 -1.15", "N10 0.397 -1.693 -3.446 -2.20 -2.11", "B11 -1.801 2.680 0.442 +2.21 -1.27", "B12 -1.849 -1.672 0.122 +2.21 -1.49", "N13 1.666 0.511 -3.169 -2.20 -2.09", "N14 -0.619 -2.408 -0.107 -2.22 -1.49", "N15 1.879 -2.375 -0.145 -2.22 -1.36", "N16 -0.859 0.501 -3.049 -2.20 -2.04", "N17 -0.894 0.534 3.746 -2.21 -2.14", "N18 1.641 0.534 3.357 -2.20 -1.90", "N19 0.378 -1.656 3.319 -2.21 -1.96"]}, "references": {"O_N(+1)": "One O lies on a 3-fold site of N, with 3 B at 1.49 Å.", "Si_B(+1)": "One Si lies 0.85 Å from a 3-fold site of B, with 4 N at 1.66 to 1.96 Å."}, "primitive_cell_Å": ["2.5040 0.0000 0.0000", "-1.2520 2.1685 0.0000", "0.0000 0.0000 6.6610"], "supercell_matrix": [[-2, 3, -1], [-2, 3, 1], [5, 3, -1]], "nearest_image_Å": 12.8}, "run_times": ["r²SCAN relaxation in VASP, with core levels and a triplet's single point, 3 runs (168 atoms): 327 to 440 s each on 16 vCPUs (AMD EPYC, Intel Xeon).", "r²SCAN relaxation of the perfect cell in VASP, with core levels (168 atoms): 107 s on 16 vCPUs (AMD EPYC).", "r²SCAN single point in VASP, and its Bader charges in critic2, 4 runs (168 atoms): 157 to 218 s each on 16 vCPUs (AMD EPYC, Intel Xeon).", "r²SCAN single points without a core hole and with each, in VASP, from a semilocal warm-up, 4 runs (168 atoms): 156 to 498 s each on 16 vCPUs (AMD EPYC).", "HSE06 single point without a core hole, in VASP, from a semilocal warm-up, 4 runs (168 atoms): 444 to 569 s each on 16 vCPUs (AMD EPYC, Intel Xeon).", "HSE06 single point with a core hole, in VASP, from a semilocal warm-up, 6 runs (168 atoms): 427 to 717 s each on 16 vCPUs (AMD EPYC, Intel Xeon).", "PBEsol single points without a core hole and with each, in VASP, from a semilocal warm-up, 4 runs (168 atoms): 116 to 204 s each on 16 vCPUs (AMD EPYC, Intel Xeon).", "PBEsol single point without a core hole, in VASP, from a semilocal warm-up (168 atoms): 57 s on 16 vCPUs (AMD EPYC)."]}